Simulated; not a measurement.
{"formula": "Ta7Mo", "space_group": "R-3m", "property": "Bader charges", "method": {"name": "r²SCAN, with Bader's analysis of the density", "program": "our DFT code", "known_error": "In our tests on over 100 crystals, our DFT code's and VASP's mean charges of an element differed by 0.01 e in the median, and by about 0.3 e at most, in perchlorates, where our DFT code's match a calculation with all the electrons."}, "notes": ["Sites are numbered by element in the order of the structure's list, and are given only where an element's atoms differ by 0.05 e or more.", "A Bader charge is not an oxidation state: in a salt it's usually smaller, and in an alloy it also counts how the atoms share the space.", "Our own script averages the atoms' charges, and gives any maximum of the density on a bond between two like atoms of a non-metal or metalloid to those atoms.", "Electrons between the atoms, as in an electride, count as an atom's unless the density has a maximum there.", "The values leave out spin–orbit coupling."], "caution": "The crystal's structure or ground state is in some doubt; see the notes after the results.", "values": {"mean_charges_e": {"Ta": 0.09, "Mo": -0.64}, "charges_of_unlike_sites_e": {"Ta1": 0.11, "Ta2": 0.26, "Ta3": -0.03, "Ta4": 0.03}, "mean_basin_volumes_Å3": {"Ta": 17.6, "Mo": 18.7}}, "structure": {"cell": {"a": 4.636, "c": 22.812}, "sites": [["Ta", "3a", 0, 0, 0], ["Ta", "6c", 0, 0, 0.1275], ["Ta", "6c", 0, 0, 0.253], ["Ta", "6c", 0, 0, 0.3778], ["Mo", "3b", 0, 0, 0.5]], "relaxed_in": "r²SCAN", "starting_structure": "a calculated one from the Alexandria database"}, "ground_state": {"method": "r²SCAN", "program": "our DFT code", "energy_above_hull_meV_per_atom": 23, "magnetic_order": "none"}, "notes_on_the_results": {"notes": ["The remaining notes are on the crystal's structure and ground state.", "Another structure of this formula, one from Alexandria in space group Cmmm, lies 5 meV per atom below the crystal."]}, "run_times": {"this_property": ["Our DFT code, r²SCAN single point with Bader charges (8 atoms, 784 k-points): 61 s on 4 vCPUs (Intel Xeon)."]}}